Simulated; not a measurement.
{"formula": "Co5RuGa6", "space_group": "Cmmm", "property": "electric field gradients and quadrupole couplings", "method": {"name": "r²SCAN", "program": "dft", "known_error": "In our tests on 74 crystals, none a known magnet or with a U, 83 quadrupole couplings lay typically 10% from the measured ones, but small ones can be far off, and in four salts with nearly degenerate d orbitals Fe's Mössbauer splittings were mostly 1.6 to 3 times too large."}, "notes": ["The gradients are for atoms at rest. Vzz is the tensor's principal value of largest size. A coupling is the size of eQVzz/h, for the isotope's tabulated quadrupole moment Q (Stone, IAEA, INDC(NDS)-0833, 2021). A site's number counts its element's sites in the structure's order.", "The gradients are those of the magnetic state, whose order, uneven filling of the orbitals or slight distortion can give a site a gradient or an asymmetry that the structure's symmetry forbids. Where it makes a site's atoms differ, the largest is given. An NQR line leaves out the hyperfine field of that order, which would split it.", "The remaining notes are on the crystal's structure and ground state.", "r²SCAN puts the magnetic metals Cr, Fe and Co too low in energy beside many of their compounds, so one that has been made can seem unstable, most of all where that element is among its competing phases.", "r²SCAN can give a metal moments that are too large, or that the real one lacks, and can choose the wrong order."], "caution": "Some of these results are doubtful; see the notes after them.", "structure": {"cell": {"a": 4.06, "b": 12.191, "c": 5.794}, "sites": [["Co", "2a", 0, 0, 0], ["Co", "4i", 0, 0.3326, 0], ["Co", "4j", 0, 0.3312, 0.5], ["Ru", "2d", 0, 0, 0.5], ["Ga", "4l", 0, 0.5, 0.2424], ["Ga", "8n", 0, 0.1691, 0.2477]], "relaxed_in": "r²SCAN", "starting_structure": "a calculated one from the Alexandria database"}, "values": {"sites": {"Co1": {"Vzz_1e21_V_per_m2": -0.26, "asymmetry": 0.78, "isotope": "59Co", "quadrupole_coupling_size_MHz": 2.64, "highest_NQR_line_MHz": 0.528}, "Co2": {"Vzz_1e21_V_per_m2": -0.28, "asymmetry": 0.2, "isotope": "59Co", "quadrupole_coupling_size_MHz": 2.84, "highest_NQR_line_MHz": 0.607}, "Co3": {"Vzz_1e21_V_per_m2": -0.75, "asymmetry": 0.86, "isotope": "59Co", "quadrupole_coupling_size_MHz": 7.65, "highest_NQR_line_MHz": 1.51}, "Ru": {"Vzz_1e21_V_per_m2": -1.14, "asymmetry": 0.0, "isotope": "101Ru", "quadrupole_coupling_size_MHz": 12.7, "highest_NQR_line_MHz": 3.8}, "Ga1": {"Vzz_1e21_V_per_m2": 2.22, "asymmetry": 0.79, "Vzz_axis": "along b", "isotope": "69Ga", "quadrupole_coupling_size_MHz": 9.17, "highest_NQR_line_MHz": 5.04}, "Ga2": {"Vzz_1e21_V_per_m2": -1.56, "asymmetry": 0.53, "Vzz_axis": "along its bonds to Co and Ru", "isotope": "69Ga", "quadrupole_coupling_size_MHz": 6.47, "highest_NQR_line_MHz": 3.38}}}, "ground_state": {"method": "r²SCAN", "program": "dft", "energy_above_hull_meV_per_atom": 24, "magnetic_order": "antiferromagnetic"}, "notes_on_the_results": {"notes": ["By Löwdin's projections, Ga1's p orbital along the axis of Vzz holds 0.78 electrons, and the two across it 0.79 each on average; Ga2's p orbital along the axis of Vzz holds 0.80 electrons, and the two across it 0.80 each on average. These counts move charge from anions to cations, so they compare only between sites with like neighbours, and to about 0.03 electron. In our tests an imbalance of under 0.2 electron followed the gradient poorly.", "At Co1, Co2, Co3 and Ru, a coarser mesh of k-points may change the gradient by up to a quarter, or by 0.04 × 10²¹ V/m² where it is small.", "Where the asymmetry is near 1, Vzz's sign and axis say little.", "The remaining notes are on the crystal's structure and ground state.", "In its magnetic order, a distortion strains the crystal by up to 0.4%, which is averaged out in the structure that is given."]}, "run_times": {"this_property": ["r²SCAN single point with electric field gradients, 2 runs (24 atoms, spin-polarised): 3.5 min (288 k-points) and 7.8 min (640 k-points) on 16 vCPUs (AMD EPYC).", "r²SCAN single point (24 atoms, 288 k-points, spin-polarised): 3.8 min on 16 vCPUs (AMD EPYC).", "Together these used 4.0 vCPU-hours."]}}